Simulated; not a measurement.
{"layers_of": "MeCp", "formula": "C6H7", "series": "Only the coverage changes.", "abbreviations": {"MeCp": "methylcyclopentadienyl, C6H7"}, "face": "Rh(111)", "about": "Part of a network of reactions for the thermal atomic layer deposition of Rh on itself. The slab was cut from the crystal at rev-vdW-DF2's lattice (a = 3.811 Å), and is 6.6 Å thick, with its lowest 50% of atoms held. In rev-vdW-DF2's tests of this slab with Cl, CO and an adatom, a finer k-mesh than the energies' moved an energy of adsorption by up to 0.01 eV (0.6%), a wider cell (where the site was the same) by 0.04 eV (2.1%), and more held layers by 0.06 eV (3.0%), where the percentages are of those energies' mean size. The clean slab has no moment in rev-vdW-DF2, but r²SCAN+rVV10 has a magnetic state that is 3 meV an atom lower, which isn't used.", "method": "Plane-wave PAW DFT in our DFT code. rev-vdW-DF2 made the structures and vibrations, from starts that learned potentials proposed, and r²SCAN+rVV10, optB88-vdW and RPBE are single points on those structures. optB88-vdW is close kin to rev-vdW-DF2, so their agreement shows little. RPBE has no dispersion, so it binds large fragments too weakly, to the slab and to each other. A star marks what is adsorbed. Energies are electronic, with no zero-point energy unless they say so. PET-MAD ran with D3 dispersion. The slab is Rh64, with its lowest 32 atoms held, in a cell of 1.01 nm² by 25 Å, with a dipole correction. Its k-mesh is 2×2 shifted for structures and 3×3 shifted for energies, which are extrapolated from a Gaussian smearing of 0.2 eV. Each energy had a search for lower electronic states. rev-vdW-DF2's also tested for a magnet, and the other methods have spin only where it found one. Each layer is the lowest that was found with every copy whole and touching the slab, and with no atom of the slab over about 1.8 Å from its site. It has to repeat with the cell, so an order that doesn't fit is missed. Copies may not come within bonding distance, of about 1.25 single bonds, except by metal, Si or B atoms, or as bare P. Nothing here tests a layer against breaking up, or against a compound of the film. The cell holds only a few copies, and some counts can't pack evenly in it. So where the binding jumps, and by how much, depends on the cell as well as on the ligand. ", "known_errors": ["Against 9 binding energies of H, O and small molecules on Ru, Rh and Ir, derived from measurements, the mean absolute error was 0.33 eV (29% of the mean size) in rev-vdW-DF2, 0.49 (43%) in r²SCAN+rVV10, 0.33 (29%) in optB88-vdW and 0.29 (25%) in RPBE. In rev-vdW-DF2, all of them were too strong. RPBE's error is mostly that of NH₃ and two alkanes, which it binds too weakly or not at all. In rev-vdW-DF2, 7 differences between them of over 0.2 eV (0.61 on average) were 25% off, and 100% had the right sign. So rev-vdW-DF2 missed our pass mark (0.2 eV and 25%, with differences under 50% off and 85% right in sign). Trends between faces are barely tested. No measured case had a halogen, a precursor or a large ligand, or was on Mo or a compound.", "Against the 7 densest layers seen in vacuum on Ru and Rh, the mean absolute error was 0.10 of a layer (17% of the mean size) in rev-vdW-DF2, 0.14 (23%) in r²SCAN+rVV10, 0.10 (17%) in optB88-vdW and 0.08 (14%) in RPBE. Ours end where one more molecule binds by under 30 kT, partly at assumed temperatures, and Cl's and Br's were 56% and 31% too dense in rev-vdW-DF2, though slow sticking may limit the measured ones. Against 2 measured falls of binding with coverage on Ru, the mean absolute error was 0.18 eV (41% of the mean size) in rev-vdW-DF2, 0.15 (34%) in r²SCAN+rVV10, 0.18 (40%) in optB88-vdW and 0.07 (16%) in RPBE. So rev-vdW-DF2 met our pass mark (20% in the layers, and 0.2 eV and 50% in the falls). No measured case was of a large ligand, or on Mo or a compound.", "For 42 random fragments and faces, a search twice as long from another seed differed by 0.010 eV a copy on average over 216 counts (4% of their mean change with coverage), and 0.24 at worst, where no atom of the slab had moved by over 0.8 Å. Where one had, it was 0.037 eV a copy on average over 69 counts (11% of their mean change with coverage), and 0.23 at worst.", "In 54 random cases with no spin in the narrower cells, VASP's r²SCAN+rVV10 gave the changes in a copy's mean energy with coverage within 0.011 eV of this program's on average (2.4% of their mean size), and 0.05 eV at worst."], "search": "At each count the learned potential PET-MAD began 64 to 96 relaxations, of ordered and random arrangements and of changes to the lowest. Another learned potential also ranked the lowest, with short anneals. DFT relaxed up to 5 of each count, and a lower one may exist.", "reaction": "6 CH4(g) → (MeCp)* + 8.5 H2(g)", "how_to_read": "A further copy's energy is the mean for those added since the row before. Structures have z from the clean slab's highest atom, and leave out H. Distances between copies leave out H.", "clean_face_in_rev-vdW-DF2": {"sides_Å": [[10.78, 0.0], [-5.39, 9.34]], "repeats_of_its_smallest_cell": 16, "work_function_eV": 5.43, "highest_atoms_Å": "Rh -0.01 0.00 -2.17; Rh -1.35 2.34 -2.17; Rh -2.70 4.67 -2.17; Rh -4.05 7.00 -2.17; Rh 2.69 0.00 -2.17; Rh 1.34 2.34 -2.17; Rh -0.01 4.67 -2.17; Rh -1.35 7.01 -2.17; Rh 5.38 0.00 -2.17; Rh 4.04 2.34 -2.17; Rh 2.69 4.67 -2.17; Rh 1.34 7.01 -2.17; Rh 8.08 0.00 -2.17; Rh 6.73 2.34 -2.17; Rh 5.38 4.67 -2.17; Rh 4.04 7.01 -2.17; Rh -0.01 1.56 0.00; Rh -1.35 3.89 0.00; Rh -2.70 6.23 0.00; Rh -4.05 8.56 0.00; Rh 2.69 1.56 0.00; Rh 1.34 3.89 0.00; Rh -0.01 6.23 0.00; Rh -1.36 8.56 0.00; Rh 5.38 1.56 0.00; Rh 4.04 3.89 0.00; Rh 2.69 6.23 0.00; Rh 1.34 8.56 0.00; Rh 8.08 1.56 0.00; Rh 6.73 3.89 0.00; Rh 5.38 6.23 0.00; Rh 4.03 8.56 0.00"}, "layers": [{"copies": 1, "per_nm²": 1.0, "each_further_copy_eV": {"rev-vdW-DF2": 4.04, "r²SCAN+rVV10": 4.5, "optB88-vdW": 4.12, "RPBE": 6.36, "range": "2.32 eV, 49% of their mean size (0.46 eV without RPBE)", "signs": "agree"}, "in_rev-vdW-DF2": {"copies_by_their_bonds": {"C to 1 Rh (×5)": 1}, "bonds_to_the_slab_Å": {"C–Rh": "2.12 to 2.21"}, "mean_bader_charge_e": -0.12, "work_function_eV": 4.41, "largest_move_of_a_slab_atom_Å": 0.2, "structure_Å": "C 9.72 1.85 2.92; C 8.72 0.98 2.22; C 8.92 -0.49 2.11; C 7.58 -1.10 2.15; C 6.59 -0.06 2.18; C 7.30 1.24 2.21"}}, {"copies": 2, "per_nm²": 2.0, "each_further_copy_eV": {"rev-vdW-DF2": 4.28, "r²SCAN+rVV10": 4.79, "optB88-vdW": 4.34, "RPBE": 6.75, "range": "2.47 eV, 49% of their mean size (0.51 eV without RPBE)", "signs": "agree"}, "mean_of_all_copies_eV": {"rev-vdW-DF2": 4.16, "r²SCAN+rVV10": 4.64, "optB88-vdW": 4.23, "RPBE": 6.56}, "in_rev-vdW-DF2": {"copies_by_their_bonds": {"C to 1 Rh (×5)": 2}, "bonds_to_the_slab_Å": {"C–Rh": "2.11 to 2.20"}, "to_the_nearest_other_copy_Å": "3.79", "mean_bader_charge_e": -0.22, "work_function_eV": 3.94, "largest_move_of_a_slab_atom_Å": 0.17, "structure_Å": "C 2.05 5.87 3.02; C 3.10 6.48 2.12; C 4.47 5.91 2.14; C 5.44 6.97 2.19; C 4.71 8.25 2.19; C 3.30 7.95 2.14; C 5.99 1.92 3.01; C 4.94 1.31 2.12; C 4.74 -0.16 2.14; C 3.34 -0.46 2.18; C 2.60 0.82 2.18; C 3.56 1.88 2.14"}}, {"copies": 3, "per_nm²": 3.0, "each_further_copy_eV": {"rev-vdW-DF2": 5.15, "r²SCAN+rVV10": 5.61, "optB88-vdW": 5.22, "RPBE": 8.16, "range": "3.01 eV, 50% of their mean size (0.46 eV without RPBE)", "signs": "agree"}, "mean_of_all_copies_eV": {"rev-vdW-DF2": 4.49, "r²SCAN+rVV10": 4.97, "optB88-vdW": 4.56, "RPBE": 7.09}, "in_rev-vdW-DF2": {"copies_by_their_bonds": {"C to 1 Rh (×5)": 3}, "bonds_to_the_slab_Å": {"C–Rh": "2.11 to 2.24"}, "to_the_nearest_other_copy_Å": "3.15 to 3.34", "mean_bader_charge_e": -0.28, "work_function_eV": 3.58, "largest_move_of_a_slab_atom_Å": 0.29, "structure_Å": "C 0.80 8.16 3.05; C 1.84 8.72 2.11; C 2.15 10.18 2.17; C 3.58 10.36 2.18; C 4.21 9.03 2.15; C 3.16 8.05 2.07; C -3.18 7.78 2.94; C -3.39 6.49 2.20; C -4.71 5.83 2.11; C -4.43 4.37 2.16; C -3.01 4.17 2.11; C -2.36 5.49 2.13; C 4.00 1.61 3.19; C 3.08 2.35 2.28; C 1.66 2.05 2.19; C 0.93 3.33 2.09; C 1.90 4.39 2.06; C 3.25 3.82 2.09"}}, {"copies": 4, "per_nm²": 4.0, "each_further_copy_eV": {"rev-vdW-DF2": 7.9, "r²SCAN+rVV10": 8.5, "optB88-vdW": 7.86, "RPBE": 10.56, "range": "2.70 eV, 31% of their mean size (0.64 eV without RPBE)", "signs": "agree"}, "mean_of_all_copies_eV": {"rev-vdW-DF2": 5.34, "r²SCAN+rVV10": 5.85, "optB88-vdW": 5.38, "RPBE": 7.96}, "in_rev-vdW-DF2": {"copies_by_their_bonds": {"C to 1 Rh (×5)": 2, "C to 1 Rh (×2); C to 3 Rh; H to 1 Rh": 1, "C to 1 Rh (×2); C to 2 Rh; H to 1 Rh": 1}, "bonds_to_the_slab_Å": {"C–Rh": "2.10 to 2.52", "H–Rh": "1.98 to 2.01"}, "to_the_nearest_other_copy_Å": "3.02 to 3.14", "mean_bader_charge_e": -0.29, "work_function_eV": 3.48, "largest_move_of_a_slab_atom_Å": 0.3, "structure_Å": "C 0.05 7.94 4.28; C -0.67 7.19 3.20; C -2.03 7.24 2.98; C -2.44 6.13 2.14; C -1.23 5.37 1.86; C -0.11 6.10 2.42; C 4.29 8.55 3.60; C 4.12 7.86 2.24; C 2.85 7.09 2.10; C 3.13 5.69 2.08; C 4.59 5.53 2.07; C 5.18 6.84 2.12; C 8.52 2.62 3.60; C 7.75 2.27 2.35; C 6.65 3.21 2.07; C 5.42 2.40 2.01; C 5.78 1.01 2.04; C 7.23 0.93 2.15; C 2.92 3.20 4.26; C 2.17 2.50 3.16; C 2.62 1.33 2.43; C 1.46 0.70 1.86; C 0.33 1.59 2.08; C 0.84 2.71 2.86"}}], "denser_layers": "With 5 copies PET-MAD's relaxations left no such layer: two copies came within bonding distance (63 starts); a copy broke up (1 start). DFT didn't try that count. Beyond 3 in the cell further copies bind over 3.5 eV more weakly than a lone one in rev-vdW-DF2, so those rows are forced packings. A real layer may saturate well before that.", "whether_the_methods_agree_on_further_copies": {"margin_eV": 0.05, "on_each_member's_sign": {"agree": 4, "disagree": 0}, "on_each_pair's_order": {"agree": 6, "disagree": 0}}, "run_times": ["a search for a fragment's layers with the learned potential PET-MAD (129 atoms): 2,333 s on 16 vCPUs (AMD EPYC).", "anneals by molecular dynamics, and relaxations with a learned potential, and not DFT, 4 runs (77 to 116 atoms): 94 to 153 s each on one shared H100.", "relaxations with a learned potential, and not DFT, 4 runs (77 to 116 atoms): 2 to 3 s each on one shared H100.", "rev-vdW-DF2 relaxation of a slab in our DFT code, 19 runs (64 to 116 atoms): 27 to 511 s each on 16 vCPUs (AMD EPYC, Intel Xeon).", "rev-vdW-DF2 single point on a slab in our DFT code, with a search for lower electronic states, 6 runs (64 to 116 atoms): 18 to 512 s each on 16 vCPUs (AMD EPYC).", "r²SCAN+rVV10 single point on a slab in our DFT code, with a search for lower electronic states, 5 runs (64 to 116 atoms): 101 to 265 s each on 16 vCPUs (AMD EPYC).", "optB88-vdW single point on a slab in our DFT code, with a search for lower electronic states, 5 runs (64 to 116 atoms): 40 to 97 s each on 16 vCPUs (AMD EPYC).", "RPBE single point on a slab in our DFT code, with a search for lower electronic states, 5 runs (64 to 116 atoms): 29 to 75 s each on 16 vCPUs (AMD EPYC)."]}